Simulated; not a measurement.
{"formula": "Ca4IrZn", "space_group": "C2/c", "property": "Bader charges", "method": {"name": "r²SCAN, with Bader's analysis of the density", "program": "our DFT code", "known_error": "In our tests on over 100 crystals, our DFT code's and VASP's mean charges of an element differed by 0.01 e in the median, and by about 0.3 e at most, in perchlorates, where our DFT code's match a calculation with all the electrons."}, "notes": ["A Bader charge is not an oxidation state: in a salt it's usually smaller, and in an alloy it also counts how the atoms share the space.", "Our own script averages the atoms' charges, and gives any maximum of the density on a bond between two like atoms of a non-metal or metalloid to those atoms.", "Electrons between the atoms, as in an electride, count as an atom's unless the density has a maximum there.", "The values leave out spin–orbit coupling."], "structure": {"cell": {"a": 9.219, "b": 13.574, "c": 6.361, "beta": 119.42}, "sites": [["Ca", "8f", 0.1146, 0.1693, 0.0819], ["Ca", "8f", 0.2133, 0.4354, 0.2986], ["Ir", "4e", 0, 0.0007, 0.25], ["Zn", "4e", 0, 0.6353, 0.25]], "relaxed_in": "r²SCAN", "starting_structure": "a calculated one from the Alexandria database"}, "values": {"mean_charges_e": {"Ca": 1.17, "Ir": -2.44, "Zn": -2.25}, "mean_basin_volumes_Å3": {"Ca": 18.9, "Ir": 41.5, "Zn": 56.3}}, "ground_state": {"method": "r²SCAN", "program": "our DFT code", "energy_above_hull_meV_per_atom": 24, "magnetic_order": "none"}, "run_times": {"this_property": ["Our DFT code, r²SCAN single point with Bader charges (12 atoms, 288 k-points): 28 s on 16 vCPUs (AMD EPYC)."]}}